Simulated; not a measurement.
{"formula": "Zr6TaIr5", "space_group": "Cmmm", "property": "orbital make-up of the electronic states", "method": {"name": "r²SCAN, with Löwdin's projections of the states", "program": "our DFT code", "known_error": "In our tests on 61 crystals, our DFT code and VASP agreed within 0.05 eV on a centre and 1 point on a share nine times in ten, but another choice of orbitals often changes a share by 10 to 60% of itself, and typically moves a centre by 0.1 eV, or by 0.3 for an early metal's d and 0.7 for a metal's p."}, "notes": ["Our DFT code projects the states on free atoms' orbitals, made orthogonal by Löwdin's method, and our own script averages over energy, so counts and shares are approximate.", "A shell's centre is the mean energy of the middle 80% of its filled states, over all its element's atoms, and its marks are the means around their 10% and 90% points. Its count includes its share of the bonds, so a formally empty shell has one too.", "Energies are from the Fermi level, and states are counted down to −12 eV, or −17 for Zr 4d and Ta 5d. A shell may have gaps between its marks, so its centre is a mean and needn't be a level. Weight in a distant band can pull a mark far out, and the centre too.", "Densities of states are of both spins, and are converged to about 5%, except beside narrow peaks and in dips. Those at the Fermi level are averaged over about 0.1 eV, so beside a steep edge they take in its tail.", "The rest of the states lies in shells that aren't named, such as most elements' outer s, or in no orbital, as between the atoms. Most metals' empty p shells aren't projected on, so their neighbours' counts and shares take in part of that weight.", "These states are calculated without spin–orbit coupling, which would split Ir 5d and Ta 5d."], "values": {"filled_shells": {"Zr 4d": {"electrons_per_atom": 3.0, "centre_eV": -3.03, "lower_mark_eV": -5.2, "upper_mark_eV": -0.7}, "Ta 5d": {"electrons_per_atom": 4.3, "centre_eV": -1.45, "lower_mark_eV": -4.1, "upper_mark_eV": -0.4}, "Ir 5d": {"electrons_per_atom": 8.0, "centre_eV": -3.43, "lower_mark_eV": -4.8, "upper_mark_eV": -1.7}}, "states_at_the_fermi_level_per_eV_per_atom": 0.52, "mean_states_per_eV_per_atom_in_ranges_from_the_fermi_level": {"−1.5 to 0 eV": 0.67, "−0.3 to 0 eV": 0.5, "0 to 0.3 eV": 0.57, "0 to 1.5 eV": 0.99}, "shares_at_the_fermi_level_percent": {"Ir 5d": 38, "Zr 4d": 38, "Ta 5d": 9, "the rest": 15}, "states_at_the_fermi_level_per_eV_per_atom_of_its_element": {"Zr 4d": 0.4, "Ta 5d": 0.54, "Ir 5d": 0.48}}, "structure": {"cell": {"a": 4.628, "b": 13.893, "c": 6.732}, "sites": [["Zr", "4k", 0, 0, 0.2528], ["Zr", "8n", 0, 0.3324, 0.2509], ["Ta", "2b", 0.5, 0, 0], ["Ir", "2c", 0.5, 0, 0.5], ["Ir", "4i", 0, 0.1683, 0], ["Ir", "4j", 0, 0.1676, 0.5]], "relaxed_in": "r²SCAN", "starting_structure": "a calculated one from the Alexandria database"}, "ground_state": {"method": "r²SCAN", "program": "our DFT code", "energy_above_hull_meV_per_atom": 117, "magnetic_order": "none"}, "notes_on_the_results": {"notes": ["Within 1.5 eV of the Fermi level the density of states, per eV and atom and averaged over about 0.1 eV, is highest (1.31) at +1.35 eV. Within 1.5 eV of the Fermi level it is lowest (0.46) at −1.35 eV."]}, "run_times": {"this_property": ["Our DFT code, r²SCAN single point with density of states (12 atoms, 384 k-points, 2,250-point k-mesh for the density of states): 87 s on 16 vCPUs (Intel Xeon)."]}}